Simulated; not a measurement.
{"formula": "La2Si2O7", "space_group": "P-1", "property": "Seebeck coefficient against doping and temperature", "of": {"carriers": "electrons"}, "method": {"name": "Boltzmann equation at a constant relaxation time, on HSE06's bands with spin–orbit coupling, as our own script fitted them to its levels and r²SCAN's", "program": "The DFT code and BoltzTraP2 26.3.1"}, "notes": ["BoltzTraP2 interpolated the bands from 83 k-points that symmetry leaves distinct, and misses further points near the edges by about 4 meV.", "Each mass is that of one parabolic band with as many electrons and the same conductivity or Seebeck coefficient.", "The values without an axis are for grains of all orientations side by side. In so low a symmetry the axes are the conductivity's principal ones, which are found anew at each doping and temperature.", "While one sign of carrier conducts, the coefficient depends on how the relaxation time changes with energy, and not on its length. The second set of values has scattering in proportion to the density of states, which in doped crystals missed measurements by more, nearly always falling short, and sometimes had the wrong sign.", "Doping only moves the Fermi level in the static crystal's bands, which is crude at 10²¹ per cm³. Phonon drag and polarons are left out, and whether the crystal can be so doped or so heated isn't calculated.", "The remaining notes are on the crystal's structure and ground state.", "The gap in r²SCAN is typically 20 to 30% too narrow, by our tests."], "caution": "Some of these results are doubtful; see the notes after them.", "values": {"seebeck_coefficient_microvolt_per_K": null}, "structure": {"cell": {"a": 6.82, "b": 6.875, "c": 12.517, "alpha": 82.84, "beta": 88.3, "gamma": 88.88}, "sites": [["La", "2i", 0.0809, 0.3337, 0.1558], ["La", "2i", 0.2377, 0.7152, 0.3517], ["La", "2i", 0.3226, 0.2631, 0.8615], ["La", "2i", 0.3692, 0.8671, 0.6394], ["Si", "2i", 0.1625, 0.8141, 0.0885], ["Si", "2i", 0.1634, 0.1942, 0.4118], ["Si", "2i", 0.2268, 0.3956, 0.6068], ["Si", "2i", 0.4302, 0.7844, 0.8962], ["O", "2i", 0.0037, 0.3266, 0.9517], ["O", "2i", 0.0182, 0.8663, 0.6546], ["O", "2i", 0.0608, 0.9817, 0.1499], ["O", "2i", 0.0766, 0.4155, 0.7086], ["O", "2i", 0.0926, 0.2832, 0.5242], ["O", "2i", 0.2937, 0.6384, 0.8385], ["O", "2i", 0.2974, 0.3521, 0.3363], ["O", "2i", 0.2995, 0.9035, 0.9827], ["O", "2i", 0.3035, 0.5971, 0.5423], ["O", "2i", 0.3085, 0.67, 0.1655], ["O", "2i", 0.3072, 0.0053, 0.447], ["O", "2i", 0.3804, 0.3151, 0.045], ["O", "2i", 0.4026, 0.2505, 0.6531], ["O", "2i", 0.4886, 0.9621, 0.8039]], "relaxed_in": "r²SCAN", "starting_structure": "a measured one from the Crystallography Open Database"}, "ground_state": {"method": "r²SCAN", "program": "dft", "energy_above_hull_meV_per_atom": 0, "magnetic_order": "none"}, "notes_on_the_results": {"notes": ["The fit to HSE06's levels misses by more than our check allows. So the figures are only a guide, and aren't counted as this crystal's values.", "The bands are r²SCAN's, corrected by a fit to HSE06's own levels at 59 k-points. Near the edges the fit misses a point that is left out of it by about 31 meV, on average.", "The bands have a gap of 6.91 eV, against a gap of 5.35 eV in r²SCAN with spin–orbit coupling. HSE06 places f bands only roughly, so these results would be unreliable if the narrow f bands of La lay near a band edge, which this calculation doesn't tell.", "Within 0.3 eV of their bottom, the conduction bands have minima at Γ (one valley, shared by 2 bands), at Γ (one valley, 0.09 eV higher) and at a point near k = (0.18, 0.02, −0.06) (2 valleys, 0.20 eV higher). Here k is in the reciprocal axes of the conventional cell. Near the conduction band's bottom the fit misses one of HSE06's own levels by 87 meV, so a valley there may be only the fit's, and the electrons' masses and coefficients may be well off. Valleys with a barrier of under 15 meV between them count as one.", "The highest power factor is sought among the dopings of 10¹⁷ to 10²¹ per cm³ that give the coefficient the carriers' own sign, and leave the Fermi level within 0.5 eV of the gap. At 600 and 900 K it is still rising at one of those limits."], "on_the_method": {"known_error": "In our only tests with gaps over 1 eV in r²SCAN, on three oxides and TiCoSb, whose gaps reach 2.2 eV, it fell short of all 14 measured coefficients, typically by a third."}}, "run_times": {"this_property": ["r²SCAN+SOC single point with band energies, 6 runs (44 atoms, 16 k-points): from 40 s (bands at 5 k-points) to 87 s (bands at 38 k-points) on 16 vCPUs (AMD EPYC), summing to 6.8 min.", "Gaussian-process model of a hybrid's correction to the bands, 5 runs: 1 to 3 s each on 4 vCPUs (AMD EPYC), summing to 9 s.", "HSE06+SOC single point with band energies, 9 runs (44 atoms, 9 k-points, bands at 6 k-points, light settings): 2.8 to 4.4 min each on 32 vCPUs (AMD EPYC), summing to 35 min.", "BoltzTraP2, band interpolation and Boltzmann transport (44 atoms, 67 bands, 83 irreducible k-points): 6 s on 4 vCPUs (AMD EPYC).", "BoltzTraP2, band interpolation and search for valleys (44 atoms, 67 bands, 83 irreducible k-points): 2 s on 4 vCPUs (AMD EPYC).", "Together these used 21 vCPU-hours."]}}